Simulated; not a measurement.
{"formula": "Rb2PtS2", "space_group": "Immm", "property": "orbital make-up of the electronic states", "method": {"name": "r²SCAN+rVV10, with Löwdin's projections of the states", "program": "our DFT code", "known_error": "In our tests on 61 crystals, our DFT code and VASP agreed within 0.05 eV on a centre and 1 point on a share nine times in ten, but another choice of orbitals often changes a share by 10 to 60% of itself, and typically moves a centre by 0.1 eV, or by 0.3 for an early metal's d and 0.7 for a metal's p."}, "notes": ["Our DFT code projects the states on free atoms' orbitals, made orthogonal by Löwdin's method, and our own script averages over energy, so counts and shares are approximate.", "A shell's centre is the mean energy of the middle 80% of its filled states, over all its element's atoms, and its marks are the means around their 10% and 90% points. Its count includes its share of the bonds, so a formally empty shell has one too.", "Energies are from the valence-band top, and states are counted down to −12 eV, or −17 for Rb 4p and S 3p. A shell may have gaps between its marks, so its centre is a mean and needn't be a level. Weight in a distant band can pull a mark far out, and the centre too.", "The shares of the highest filled and the lowest empty state are means over any states that are degenerate with them. Those within 0.3 eV can differ, since a flatter band nearby can outweigh that state.", "The rest of the states lies in shells that aren't named, such as most elements' outer s, or in no orbital, as between the atoms. Most metals' empty p shells aren't projected on, so their neighbours' counts and shares take in part of that weight.", "These states are calculated without spin–orbit coupling, which would split Pt 5d and Rb 4p.", "The remaining notes are on the crystal's structure and ground state.", "The gap in r²SCAN+rVV10 is typically 20 to 30% too narrow, by our tests."], "caution": "The crystal's structure or ground state is in some doubt; see the notes after the results.", "values": {"filled_shells": {"Rb 4p": {"electrons_per_atom": 6.0, "centre_eV": -11.47, "lower_mark_eV": -12.0, "upper_mark_eV": -11.2}, "Pt 5d": {"electrons_per_atom": 8.7, "centre_eV": -2.77, "lower_mark_eV": -5.2, "upper_mark_eV": -0.8}, "S 3p": {"electrons_per_atom": 4.9, "centre_eV": -2.99, "lower_mark_eV": -5.5, "upper_mark_eV": -0.8}}, "shares_within_0.3_eV_of_the_valence_band_top_percent": {"S 3p": 52, "Pt 5d": 43, "the rest": 5}, "shares_within_0.3_eV_of_the_conduction_band_bottom_percent": {"S 3p": 41, "Pt 5d": 36, "the rest": 23}, "shares_of_the_highest_filled_state_percent": {"S 3p": 55, "Pt 5d": 42, "the rest": 3}, "shares_of_the_lowest_empty_state_percent": {"Pt 5d": 37, "S 3p": 36, "the rest": 27}}, "structure": {"cell": {"a": 3.636, "b": 7.253, "c": 9.773}, "sites": [["Rb", "4i", 0, 0, 0.3083], ["Pt", "2b", 0, 0.5, 0.5], ["S", "4g", 0, 0.2106, 0]], "relaxed_in": "r²SCAN+rVV10", "starting_structure": "a measured one from the Crystallography Open Database"}, "ground_state": {"method": "r²SCAN+rVV10", "program": "our DFT code", "energy_above_hull_meV_per_atom": 0, "magnetic_order": "none"}, "notes_on_the_results": {"notes": ["The highest energy at which Rb 4p holds most of the states is −11.07 eV, and the next band begins 4.85 eV above that.", "The remaining notes are on the crystal's structure and ground state.", "Learned potentials relaxed some other structures of this formula and put them higher, and DFT didn't calculate them, so one may still be lower."]}, "run_times": {"this_property": ["Our DFT code, r²SCAN+rVV10 single point with density of states (5 atoms, 8×8×8 k-mesh, 17×17×17 k-mesh for the density of states): 14 s on 16 vCPUs (AMD EPYC)."]}}